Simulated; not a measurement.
{"molecule": "YHCl2", "what": "How dichlorohydridoyttrium ionises, takes up an electron and breaks into ions, in the gas", "formula": "HCl2Y", "about": "Each species is calculated as one molecule in vacuum, in its lowest form found. Molecules are chosen to fill series, and some have never been made.", "series": ["The ions of MHCl2, in the gas", "The ions of YCl2X, in the gas", "The ions of YHX2, in the gas", "The ions of YH₃₋ₙClₙ, in the gas", "Ions by the loss of H from MHCl2, in the gas", "Ions by the loss of X from YCl2X, in the gas", "Ions by the loss of H from YHX2, in the gas", "Ions by the loss of Cl from MHCl2, in the gas", "Ions by the loss of Cl from YCl2X, in the gas", "Ions by the loss of X from YHX2, in the gas"], "method": {"program": "PySCF 2.15.1, with density fitting. Our own code converges most of its orbitals, by direct minimisation, moves the atoms, and does some of its sums in a faster order.", "structures": "Relaxed in ωB97X-D3(BJ) and def2-TZVP (def2-SVP on C and H past 12 atoms), with core potentials beyond Kr, and with diffuse s and p functions for an anion. Differences of its forces gave the harmonic vibrations. Hirshfeld's charges and spins rest on spherical, spin-restricted Hartree–Fock atoms in their ground configurations, with fractional fillings.", "search": "A neutral's shapes, conformers and spins were searched with the learned potential OrbMol-v2, and then with DFT. Each ion was relaxed in its likely spins, first in def2-SVP, from the neutral's structure, from forms that the potential proposed and, with up to 8 atoms, from stretched and bent ones. It's the lowest form that any start reached, even if its bonds changed. Other isomers weren't searched for, and may lie lower.", "energies": "Differences of single points on those structures, with all electrons and scalar relativity (X2C), in x2c-TZVPPall with diffuse s, p and d functions (on H, x2c-TZVPall with a diffuse s). Each electronic state is the lowest found in ωB97X-D3(BJ), and the other methods start from it. Open shells are unrestricted, and so is a singlet where that was found to lower it. The main method is ωB97M-V, whose VV10 term is added after convergence, and B2GP-PLYP is a double hybrid. Each species has the spin that is lowest in ωB97M-V, unless all three other functionals put another lower. PBE0, and r²SCAN more so, tend to spread a hole or an extra electron too widely, which makes such ions too stable. An anion counts only if it holds its electron, in ωB97M-V and at its own structure, since the energy of one that doesn't depends on the basis.", "CCSD(T)": "On BHandHLYP's determinant of the same state, in x2c-QZVPPall with diffuse s to f functions (on H, x2c-TZVPPall with diffuse s and p). The empty orbitals are cut to the natural ones with fillings over about 10⁻⁴, and MP2 adds the rest. The valence is correlated, with the outer core of groups 1 to 12 and the filled d shell of groups 13 and 14. It isn't extrapolated to a complete basis.", "shared_terms": "Every method's value includes the same spin–orbit shift, from two-component X2C with Boettger's screening, in a split-valence basis, with 30% exact and 70% non-collinear Slater exchange, whose spin part is scaled where a transition metal's spin would otherwise change. In tests that scaling itself lowered a state by up to 0.14 eV (2% of an ionisation energy), and which states had it isn't recorded. The shift can also miss much of a degenerate level's lowering, which matters most in small radicals of heavy metals. Adiabatic values and thresholds are for 0 K, with the same unscaled zero-point energies. Vertical ones have none. An affinity is positive where the anion lies below the neutral.", "neutrals_whose_search_was_refined_in_PBE0-D3(BJ)_in_dft": ["YHCl2", "YCl2"]}, "checks_against_measurements": ["On 24 measured vertical ionisation energies of transition metals' compounds (d⁰ and d¹⁰ halides and oxides, metallocenes and two carbonyls), ωB97M-V is off by a mean of 0.22 eV (2.3%), which passes the limit of 5% that was set beforehand, as do its trends. It had no case like this one, so this counts as unchecked.", "On 23 measured adiabatic ionisation energies of transition metals' compounds (small oxides, carbonyls, Cp compounds and three monofluorides), ωB97M-V is off by a mean of 0.22 eV (2.9%), which passes the limit of 5% that was set beforehand, as do its trends. It had no case like this one, so this counts as unchecked.", "On 36 measured adiabatic electron affinities of transition metals' compounds (mostly oxides and carbonyls, with only two halides), ωB97M-V is off by a mean of 0.20 eV (9.8%), which passes the limit of 12% that was set beforehand, as do its trends. It had no case like this one, so this counts as unchecked.", "On 14 measured vertical detachment energies (two thirds of them of metal halides' closed-shell anions), ωB97M-V is off by a mean of 0.13 eV (2.7%), but that is too few to judge. It gave no value for 1 more. Its mean signed error is -2.0%, and its largest is 0.22 eV. Its differences between related molecules are 17% off, and 5 of the 5 that are clearly not zero have the right sign. The other methods' mean errors are PBE0-D3(BJ) 11.1% on 14, r²SCAN-D4 15.0% on 14, B2GP-PLYP-D3(BJ) 5.4% on 14, CCSD(T) 1.2% on 14.", "On 16 measured thresholds of dissociative ionisation (of halomethanes, three hydrides and three carbonyls), ωB97M-V is off by a mean of 0.25 eV (2.1%), which passes the limit of 3% that was set beforehand, as do its trends. It had no case like this one, so this counts as unchecked.", "Vertical affinities and the other thresholds have no check of their own."], "check_of_the_search": "120 of these molecules, of up to 25 atoms, were drawn at random and calculated again from other starts, with twice the search. Of 63 main-group ones, 59 kept their ionisation energies and adiabatic affinity within 0.05 eV (about 0.5% of an ionisation energy), and in 1 a value changed by over 0.2 eV or only one search found the ion. Of 57 with a transition metal, 54 kept their ionisation energies and adiabatic affinity within 0.05 eV (about 0.5% of an ionisation energy), and in none a value changed by over 0.2 eV or only one search found the ion.", "check_in_a_second_code": "Psi4 1.11 repeated ωB97M-V's single points for 56 small molecules drawn at random, from its own first guess and with no search for the electronic state. Of 99 adiabatic ionisation energies and affinities, 88 agree within 0.02 eV (about 0.2% of an ionisation energy, or 1% of an affinity), and 9 differ by over 0.1 eV. In 8 of those Psi4's total energies are the higher, as they would be if it stopped in a higher state. The median difference is 0.3 meV. ", "ionisation": {"vertical_ionisation_energy": {"eV": {"ωB97M-V": 10.32, "PBE0-D3(BJ)": 9.98, "r²SCAN-D4": 9.78, "B2GP-PLYP-D3(BJ)": 10.08, "CCSD(T)": 10.18}, "agreement": "They agree on its sign, and span 0.54 eV (5% of ωB97M-V's).", "of_which_eV": {"spin–orbit": 0.0}}, "adiabatic_ionisation_energy": {"eV": {"ωB97M-V": 9.52, "PBE0-D3(BJ)": 9.25, "r²SCAN-D4": 9.24, "B2GP-PLYP-D3(BJ)": 9.29, "CCSD(T)": 9.49}, "agreement": "They agree on its sign, and span 0.28 eV (3% of ωB97M-V's).", "of_which_eV": {"zero-point": -0.07, "spin–orbit": 0.0}}, "the_ion's_relaxation_from_the_neutral's_structure_in_ωB97M-V_eV": -0.73, "the_orbital_that_is_emptied_in_ωB97M-V": {"percent_on": {"H 1s": 67, "Y 4d": 10, "Y 5s": 9, "Cl 3p": 8, "beyond the free atoms' filled and partly filled shells": 5}, "rms_radius_Å": 1.5, "without_that_electron_it_is_a": "doublet"}}, "attachment": {"vertical_electron_affinity": {"eV": {"ωB97M-V": 1.05, "PBE0-D3(BJ)": 1.21, "r²SCAN-D4": 1.27, "B2GP-PLYP-D3(BJ)": 1.13, "CCSD(T)": 1.12}, "agreement": "They agree on its sign, and span 0.22 eV (21% of ωB97M-V's).", "of_which_eV": {"spin–orbit": 0.0}}, "adiabatic_electron_affinity": {"eV": {"ωB97M-V": 1.19, "PBE0-D3(BJ)": 1.32, "r²SCAN-D4": 1.37, "B2GP-PLYP-D3(BJ)": 1.28, "CCSD(T)": 1.32}, "agreement": "They agree on its sign, and span 0.18 eV (15% of ωB97M-V's).", "of_which_eV": {"zero-point": 0.01, "spin–orbit": 0.0}}, "anion's_vertical_detachment_energy": {"eV": {"ωB97M-V": 1.35, "PBE0-D3(BJ)": 1.48, "r²SCAN-D4": 1.49, "B2GP-PLYP-D3(BJ)": 1.43, "CCSD(T)": 1.47}, "agreement": "They agree on its sign, and span 0.14 eV (10% of ωB97M-V's).", "of_which_eV": {"spin–orbit": 0.0}}, "the_ion's_relaxation_from_the_neutral's_structure_in_ωB97M-V_eV": -0.12, "the_extra_electron's_orbital_in_the_relaxed_anion_in_ωB97M-V": {"percent_on": {"Y 5s": 38, "Y 4d": 34, "beyond the free atoms' filled and partly filled shells": 24}, "rms_radius_Å": 2.2, "without_that_electron_it_is_a": "singlet"}}, "breaking": {"a_threshold_is": "The least energy that an electron has to bring, for two parts at rest in their lowest forms. An ion can appear later than that, since no barrier or rate of breaking is calculated, and attachment happens only at the molecule's resonances, which aren't calculated either. A negative threshold means that the step gives out energy. To break a bond into neutrals or an ion pair, an electron usually has to excite the molecule first, which can take several eV more than the energy given. Only the breaks that are listed were calculated, and another, such as one within a ligand or the loss of H2 or HX, may need less.", "breaks": [{"parts": [{"species": "YCl2", "name": "yttrium dichloride", "spins": {"YCl2": "doublet", "YCl2⁺": "singlet", "YCl2⁻": "singlet"}, "in_ωB97M-V_eV": {"adiabatic ionisation energy": 6.56, "adiabatic electron affinity": 1.59}}, {"species": "H", "name": "hydrogen atom", "spins": {"H": "doublet", "H⁺": "singlet", "H⁻": "singlet"}, "in_ωB97M-V_eV": {"adiabatic ionisation energy": 13.45, "adiabatic electron affinity": 0.76}}], "thresholds": [{"bond dissociation energy at 0 K": "YHCl2 → YCl2 + H", "eV": {"ωB97M-V": 3.08, "PBE0-D3(BJ)": 2.86, "r²SCAN-D4": 2.93, "B2GP-PLYP-D3(BJ)": 2.85, "CCSD(T)": 3.02}, "agreement": "They agree on its sign, and span 0.23 eV (7% of ωB97M-V's).", "of_which_eV": {"zero-point": -0.13, "spin–orbit": 0.0}}, {"dissociative ionisation": "e⁻ + YHCl2 → YCl2⁺ + H + 2 e⁻", "eV": {"ωB97M-V": 9.64, "PBE0-D3(BJ)": 9.44, "r²SCAN-D4": 9.45, "B2GP-PLYP-D3(BJ)": 9.48, "CCSD(T)": 9.66}, "agreement": "They agree on its sign, and span 0.22 eV (2% of ωB97M-V's).", "of_which_eV": {"zero-point": -0.12, "spin–orbit": 0.0}, "dissociation_energy_of_YHCl2⁺_into_these_in_ωB97M-V_eV": 0.12}, {"dissociative ionisation": "e⁻ + YHCl2 → YCl2 + H⁺ + 2 e⁻", "eV": {"ωB97M-V": 16.53, "PBE0-D3(BJ)": 16.5, "r²SCAN-D4": 16.53, "B2GP-PLYP-D3(BJ)": 16.43, "CCSD(T)": 16.62}, "agreement": "They agree on its sign, and span 0.19 eV (1% of ωB97M-V's).", "of_which_eV": {"zero-point": -0.13, "spin–orbit": 0.0}, "dissociation_energy_of_YHCl2⁺_into_these_in_ωB97M-V_eV": 7.01}, {"dissociative attachment": "e⁻ + YHCl2 → YCl2⁻ + H", "eV": {"ωB97M-V": 1.49, "PBE0-D3(BJ)": 1.5, "r²SCAN-D4": 1.74, "B2GP-PLYP-D3(BJ)": 1.33, "CCSD(T)": 1.38}, "agreement": "They agree on its sign, and span 0.41 eV (28% of ωB97M-V's).", "of_which_eV": {"zero-point": -0.14, "spin–orbit": 0.0}, "dissociation_energy_of_YHCl2⁻_into_these_in_ωB97M-V_eV": 2.68}, {"dissociative attachment": "e⁻ + YHCl2 → YCl2 + H⁻", "eV": {"ωB97M-V": 2.32, "PBE0-D3(BJ)": 2.28, "r²SCAN-D4": 2.25, "B2GP-PLYP-D3(BJ)": 2.34, "CCSD(T)": 2.3}, "agreement": "They agree on its sign, and span 0.09 eV (4% of ωB97M-V's).", "of_which_eV": {"zero-point": -0.13, "spin–orbit": 0.0}, "dissociation_energy_of_YHCl2⁻_into_these_in_ωB97M-V_eV": 3.51}, {"ion pair": "e⁻ + YHCl2 → YCl2⁺ + H⁻ + e⁻", "eV": {"ωB97M-V": 8.88, "PBE0-D3(BJ)": 8.85, "r²SCAN-D4": 8.77, "B2GP-PLYP-D3(BJ)": 8.97, "CCSD(T)": 8.94}, "agreement": "They agree on its sign, and span 0.20 eV (2% of ωB97M-V's).", "of_which_eV": {"zero-point": -0.12, "spin–orbit": 0.0}}]}, {"parts": [{"species": "YHCl", "name": "chlorohydridoyttrium", "spins": {"YHCl": "doublet", "YHCl⁺": "singlet", "YHCl⁻": "singlet"}, "in_ωB97M-V_eV": {"adiabatic ionisation energy": 6.34, "adiabatic electron affinity": 1.16}}, {"species": "Cl", "name": "chlorine atom", "spins": {"Cl": "doublet", "Cl⁺": "triplet", "Cl⁻": "singlet"}, "in_ωB97M-V_eV": {"adiabatic ionisation energy": 12.99, "adiabatic electron affinity": 3.59}}], "thresholds": [{"bond dissociation energy at 0 K": "YHCl2 → YHCl + Cl", "eV": {"ωB97M-V": 5.42, "PBE0-D3(BJ)": 5.29, "r²SCAN-D4": 5.36, "B2GP-PLYP-D3(BJ)": 5.33, "CCSD(T)": 5.39}, "agreement": "They agree on its sign, and span 0.13 eV (2% of ωB97M-V's).", "of_which_eV": {"zero-point": -0.04, "spin–orbit": -0.04}}, {"dissociative ionisation": "e⁻ + YHCl2 → YHCl⁺ + Cl + 2 e⁻", "eV": {"ωB97M-V": 11.76, "PBE0-D3(BJ)": 11.68, "r²SCAN-D4": 11.72, "B2GP-PLYP-D3(BJ)": 11.74, "CCSD(T)": 11.8}, "agreement": "They agree on its sign, and span 0.12 eV (1% of ωB97M-V's).", "of_which_eV": {"zero-point": -0.02, "spin–orbit": -0.04}, "dissociation_energy_of_YHCl2⁺_into_these_in_ωB97M-V_eV": 2.24}, {"dissociative ionisation": "e⁻ + YHCl2 → YHCl + Cl⁺ + 2 e⁻", "eV": {"ωB97M-V": 18.4, "PBE0-D3(BJ)": 18.26, "r²SCAN-D4": 18.38, "B2GP-PLYP-D3(BJ)": 18.22, "CCSD(T)": 18.29}, "agreement": "They agree on its sign, and span 0.18 eV (1% of ωB97M-V's).", "of_which_eV": {"zero-point": -0.04, "spin–orbit": -0.01}, "dissociation_energy_of_YHCl2⁺_into_these_in_ωB97M-V_eV": 8.89}, {"dissociative attachment": "e⁻ + YHCl2 → YHCl⁻ + Cl", "eV": {"ωB97M-V": 4.26, "PBE0-D3(BJ)": 4.25, "r²SCAN-D4": 4.42, "B2GP-PLYP-D3(BJ)": 4.2, "CCSD(T)": 4.04}, "agreement": "They agree on its sign, and span 0.38 eV (9% of ωB97M-V's).", "of_which_eV": {"zero-point": -0.07, "spin–orbit": -0.04}, "dissociation_energy_of_YHCl2⁻_into_these_in_ωB97M-V_eV": 5.45}, {"dissociative attachment": "e⁻ + YHCl2 → YHCl + Cl⁻", "eV": {"ωB97M-V": 1.83, "PBE0-D3(BJ)": 1.77, "r²SCAN-D4": 1.78, "B2GP-PLYP-D3(BJ)": 1.82, "CCSD(T)": 1.87}, "agreement": "They agree on its sign, and span 0.10 eV (5% of ωB97M-V's).", "of_which_eV": {"zero-point": -0.04, "spin–orbit": 0.0}, "dissociation_energy_of_YHCl2⁻_into_these_in_ωB97M-V_eV": 3.02}, {"ion pair": "e⁻ + YHCl2 → YHCl⁺ + Cl⁻ + e⁻", "eV": {"ωB97M-V": 8.18, "PBE0-D3(BJ)": 8.16, "r²SCAN-D4": 8.15, "B2GP-PLYP-D3(BJ)": 8.23, "CCSD(T)": 8.27}, "agreement": "They agree on its sign, and span 0.12 eV (1% of ωB97M-V's).", "of_which_eV": {"zero-point": -0.02, "spin–orbit": 0.0}}]}], "notes": ["In ωB97M-V the lowest dissociative ionisation here is e⁻ + YHCl2 → YCl2⁺ + H + 2 e⁻, at 9.64 eV. It's the lowest in the other methods too.", "In ωB97M-V the lowest dissociative attachment here is e⁻ + YHCl2 → YCl2⁻ + H, at 1.49 eV. It's the lowest in the other methods too."]}, "structures": [{"species": "YHCl2", "spin": "singlet", "in_ωB97X-D3(BJ)": {"parts": [{"part": "Y", "count": 1, "Hirshfeld_charge_e": 0.86}, {"part": "H", "count": 1, "distances_Å": {"Y–H": 1.972}, "Hirshfeld_charge_e": -0.25}, {"part": "Cl", "count": 2, "distances_Å": {"Y–Cl": 2.44}, "Hirshfeld_charge_e": -0.3}], "angles_degrees": {"Cl–Y–Cl": [125], "Cl–Y–H": [118]}, "zero_point_energy_eV": 0.179, "harmonic_wavenumbers_cm⁻¹": "79 92 354 355 482 1517", "atoms_Å": "Y 0.000 0.000 0.000; H 0.828 -1.163 -1.360; Cl 0.165 2.413 -0.322; Cl -1.110 -1.078 1.886"}}, {"species": "YHCl2⁺", "spin": "doublet", "⟨S²⟩_in_ωB97M-V": 0.75, "starts_relaxed": {"by the learned potential": 20, "by DFT": 9}, "in_ωB97X-D3(BJ)": {"parts": [{"part": "Y", "count": 1, "Hirshfeld_charge_e": 1.16, "Hirshfeld_spin": 0.18}, {"part": "H", "count": 1, "distances_Å": {"Y–H": 2.722}, "Hirshfeld_charge_e": 0.17, "Hirshfeld_spin": 0.82}, {"part": "Cl", "count": 2, "distances_Å": {"Y–Cl": 2.34}, "Hirshfeld_charge_e": -0.16, "Hirshfeld_spin": 0.0}], "angles_degrees": {"Cl–Y–Cl": [115], "Cl–Y–H": [97]}, "zero_point_energy_eV": 0.106, "harmonic_wavenumbers_cm⁻¹": "27 68 84 429 448 655", "atoms_Å": "Y 0.000 0.000 0.000; H 2.563 -0.639 -0.656; Cl 0.221 2.321 -0.201; Cl 0.067 -0.799 2.199"}}, {"species": "YHCl2⁻", "spin": "doublet", "⟨S²⟩_in_ωB97M-V": 0.75, "starts_relaxed": {"by the learned potential": 20, "by DFT": 8}, "in_ωB97X-D3(BJ)": {"parts": [{"part": "Y", "count": 1, "Hirshfeld_charge_e": 0.1, "Hirshfeld_spin": 0.95}, {"part": "H", "count": 1, "distances_Å": {"Y–H": 2.029}, "Hirshfeld_charge_e": -0.29, "Hirshfeld_spin": 0.02}, {"part": "Cl", "count": 2, "distances_Å": {"Y–Cl": 2.513}, "Hirshfeld_charge_e": -0.4, "Hirshfeld_spin": 0.02}], "angles_degrees": {"Cl–Y–Cl": [115], "Cl–Y–H": [110, 111]}, "zero_point_energy_eV": 0.164, "harmonic_wavenumbers_cm⁻¹": "72 236 307 311 394 1321", "atoms_Å": "Y 0.000 0.000 0.000; H 1.693 -0.958 -0.579; Cl 0.369 2.486 0.003; Cl -0.853 -0.946 2.167"}}], "run_times": ["ωB97X-D3(BJ) relaxations of a neutral species, with its vibrations, and its single points in four functionals and with spin–orbit coupling, and its ions at that structure, its Hartree–Fock orbitals and its dipole in small fields, in PySCF, 5 runs (1 to 4 atoms): 6 to 279 s each on 4 vCPUs (AMD EPYC, Intel Xeon).", "CCSD(T) in a quadruple-zeta basis, in PySCF, 6 runs (3 to 4 atoms): 49 to 586 s each on 8 vCPUs (AMD EPYC).", "search over the ions' shapes, conformers and spins, with the learned potential OrbMol-v2, 3 runs (3 to 4 atoms): 18 to 26 s each on 4 vCPUs (AMD EPYC).", "ωB97X-D3(BJ) relaxations of a cation, with its vibrations, and its single points in four functionals and with spin–orbit coupling, in PySCF, 5 runs (1 to 4 atoms): 4 to 286 s each on 4 vCPUs (AMD EPYC).", "ωB97X-D3(BJ) relaxations of an anion, with its vibrations, and its single points in four functionals and with spin–orbit coupling, in PySCF, 5 runs (1 to 4 atoms): 4 to 288 s each on 4 vCPUs (AMD EPYC).", "CCSD(T) in a quadruple-zeta basis, in PySCF, 9 runs (1 to 3 atoms): 4 to 101 s each on 4 vCPUs (AMD EPYC).", "search over shapes, conformers and spins, with the learned potential OrbMol-v2 (3 atoms): 9 s on 4 vCPUs (Intel Xeon)."]}